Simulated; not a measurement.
{"film": "Rh", "face": "Rh(111)", "precursor": "Rh(hfac)(CO)2", "co_reactants": ["N2O"], "abbreviations": {"Hhfac": "hexafluoroacetylacetone (enol), C5H2O2F6", "hfac": "hexafluoroacetylacetonate, C5HO2F6"}, "about": "A calculated cycle of thermal atomic layer deposition (ALD), in growth on one face of the film itself, so it says nothing of nucleation on another material. Its values are calculated, and use a measurement only where they say so. The precursor and the process may never have been tried, and volatility wasn't calculated. * marks an adsorbed species, (g) a gas and (s) a solid. Formulas show which atoms are joined, and no multiple bonds.", "caveat": "In rev-vdW-DF2's tests of this slab with Cl, CO and an adatom, a finer k-mesh than the energies' moved an energy of adsorption by up to 0.01 eV (0.6%), a wider cell (where the site was the same) by 0.04 eV (2.1%), and more held layers by 0.06 eV (3.0%), where the percentages are of those energies' mean size. The clean slab has no moment in rev-vdW-DF2, but r²SCAN+rVV10 has a magnetic state that is 3 meV an atom lower, which isn't used.", "series": ["Thermal ALD on Rh(111) with N2O, in which the metal's precursor changes", "Thermal ALD on Rh(111) from Rh(hfac)(CO)2, in which the co-reactant changes", "Thermal ALD from Rh(hfac)(CO)2 and N2O, in which the film or its face changes"], "conditions": "Rh(hfac)(CO)2 at 10 Pa for 2 s, then N2O at 100 Pa for 10 s, each followed by 5 s in vacuum.", "method": {"slab": "The slab was cut from the crystal at rev-vdW-DF2's lattice (a = 3.811 Å), and is 6.6 Å thick, with its lowest 50% of atoms held.", "dft": "Plane-wave PAW DFT in our DFT code. Each adsorbed fragment and each step was calculated alone on a slab about 11 to 14 Å wide. Learned potentials proposed poses and paths, and rev-vdW-DF2 gave the structures and the adsorbates' harmonic vibrations. r²SCAN+rVV10, optB88-vdW and RPBE are single points on those. optB88-vdW is close kin to rev-vdW-DF2, so their agreement shows little. RPBE has no dispersion, and can leave a molecule unbound on those structures, which acts as a false barrier to its landing, so its kinetics means little for bulky precursors. r²SCAN+rVV10 would make this slab a magnet, so for states with a moment it ran without spin, and rev-vdW-DF2's change with spin was added. ", "network": "The steps were listed by rule: the loss of each ligand, the scissions of small fragments, chosen transfers of H and of ligands, and the ways to volatile products. A step outside that list may be faster. A metal complex or silane that any of our cycles doses is taken only in the pose in which it lands, even where a step makes it on the face. Some have a form that is lower by 0.2 to about 2 eV, so such a step can be far too slow. A larger ligand breaks down only by the one or two routes that a rough search with the learned potential PET-MAD found easiest, and takes H in one order. That choice matters: for one Ru precursor, adding other cycles' carbon fragments cut the growth 7 to 600 times, and the precursor's own deposition thousands of times.", "rates": "Harmonic transition-state theory, on the adsorbates' own modes less a saddle's lowest, with those under 50 cm⁻¹ raised to that, and ideal gases with their full entropy. There's no tunnelling, and equivalent paths count once. Diffusion and a molecule's landing in its adsorbed state are assumed to have no barrier. An atom joins or leaves a solid, with no barrier, as a bare adatom. On a flat face a lone one usually lies well above the solid, so the last ligand may leave more easily at a real step or island. A metal atom can also do so with one of the face's O, as at a kink, and in a further run with one halogen. Either can give etching, which may or may not be real. Where DFT's layers of a compound film's own elements, or of Al or Zn, gather into islands, atoms also pass straight between those and the solids, which can speed etching as well as growth, though a step's values are a lone adatom's. Other atoms first have to leave theirs.", "simulation": "Our own mean-field rate equations, with 15 sites a nm² and nothing fitted to measurements, ran from the clean face for up to 100 cycles. Residues can go on building up for thousands, so even a growth that isn't marked as still changing may later fall, or stop. By-products never return, one with a metal, Si or B but no C or H leaves no faster than its vapour pressure in that functional allows (where it isn't also a reactant, and the calculated solids and 100 Pa of O2 can make it up; RPBE's is often many powers of ten above the others', and can give false etching), and the face keeps its structure. In a cycle, residues stay on top and block the face, and a solid that their chemical potentials favour is only noted. The precursor was also run by itself, on the steps that all its cycles on this face share, and once more with its metal's carbides, nitrides, oxides and phosphides free to grow and one atomic layer of the film within reach. Any carbon of its own can also become graphite, with no barrier, in a third such run, and in no other. In those three its own O, and its N except on a nitride, are crowded as its other fragments are. No other solid has a surface of its own, so the model can miss the growth of an oxide that ends a real window. The cycles ended sooner only where they repeated exactly, or were very slow to integrate. Any others are marked as still changing if their deposit varied by over 5% plus 0.005 atoms a nm² in the last 30, unless they swing. A swing's mean can depend on the time steps. Bare foreign adatoms that are under 1e-20 a site name no solid, unless the face also holds islands of them, or bare carbon chains.", "crowding": "A fragment's binding weakens as in DFT's layers of it, or of one with the same two or more atoms other than H, and steeply beyond the densest, which a small cell can make too sharp for a large ligand. Any other, and NH3, is raised by the layer's spreading pressure times its van der Waals footprint, and if it's volatile by at most its binding. Any attraction in DFT's layers is left out, unless single atoms gather into islands. A gas with a calculated vapour pressure counts as volatile above 1e-4 Pa, a sharp switch that can itself start or stop the growth. Only this cycle's own layers lend their curves, so another cycle on this face may crowd the same fragment differently. A molecule that may lie on top of the layer takes almost no room, so one that evaporates slowly can pile up past a layer. A metal complex's saddle is raised as its reactants are, and any other by the mean of its two sides. There are no hydrogen bonds between unlike species, so NH3 and H2O are hindered too much. In 5678 of our rev-vdW-DF2 calculations of a fragment or a saddle in a layer of another, made after this rule was chosen, the mean rise was 0.52 eV, and 0.80 eV by this rule, whose mean error was 0.50 eV (77% of the rises' mean size). 40% of those layers were of O, CO, Cl or F, and 75% on pure metals. A full layer can jam, since a step's products need their whole size in it, which can give a false lack of growth. Growth can be very sensitive to those sizes: making one residue 7% smaller cut one cycle's a hundredfold, and giving fragments that differ only in H their own sizes, in place of one, moved some onsets by over 200 K, in several functionals alike. The model also assumes that H crowds only H, that bare metal atoms crowd only each other, that a co-reactant's own O, N, halogen, Si, B, Al or Zn species crowd only each other (but for O beside a halide or oxide precursor), and that all the rest crowd each other. In DFT's layers those groups do crowd each other. The assumption stands in for a real layer's defects and for reactions on top of it, so the groups' amounts can add up to more than a real face holds. One further run has a single group. Where a layer was calculated in two cells, and its lone fragment binds more strongly in the wider one than in the narrower, that gain is left out, as is any smaller repulsion."}, "checks_against_measurements": ["This model missed our pass mark against published processes (70% of each outcome right, and temperatures within 50 K, better than guessing their median and 75% in order). So did an earlier version, whose cases guided its changes. It ran at its own doses, on flat faces, and is fitted to no case, but wasn't built blind to any. Growth counted, self-limited or not, at any temperature that the paper tried, unless one foreign solid stayed favoured. The figures are rev-vdW-DF2's. Its new cases are too few for a pass. Of 6 processes that grew the metal, it grew it in 3, but all of those are just old cases with one more dose. In 6 that grew an oxide or a nitride, it grew no metal, but nothing else either. For 7 precursors, its temperatures of decomposition were a mean 219 K from the published ones (42% of the absolute temperature; +162 K with its sign), or 120 K (23%; +40 K) if their carbon can become graphite, against 85 K for guessing their median. Many of the published ones are only upper bounds, and one is disputed. On the old cases, which are no test of the changes, it grew the metal in 19 of the 24 that did (RPBE in 4, and rev-vdW-DF2 in 2 if every adsorbate crowds every other), and wrongly in 3 of the 11 that didn't. It was off by 78 K (16%; +58 K) in 18 lowest reported temperatures of growth, against 47 K for guessing, and by 267 K (50%; +255 K) in 8 of decomposition, or 126 K (24%; +37 K) with graphite, against 86 K. Temperatures outside 50 to 650 °C count as those ends, and without graphite 9 of the 15 precursors didn't decompose below 650 °C. Most of the processes that grew the metal burn the ligands of Ru, Rh or Ir, and none confirms the model's growth from a chloride, or of a silicide or an aluminide.", "Against the tabulated enthalpies of 26 whole reactions of 12 precursors (halides, carbonyls and RuO₄), for each molecule of precursor, the mean absolute error was 1.57 eV (47% of the mean size) in rev-vdW-DF2, 1.59 (47%) in r²SCAN+rVV10, 1.94 (57%) in optB88-vdW and 1.76 (52%) in RPBE. Every one was too far uphill in every method, so the methods' spread doesn't show this error. VASP repeated three of them in all but RPBE, and was a further 0.05 to 0.36 eV uphill (2% to 13% of the error). In rev-vdW-DF2, 93 differences between them of over 0.3 eV (5.1 on average) were 15% off, and 95% had the right sign. So rev-vdW-DF2 missed our pass mark (0.5 eV and 15%). For 3 that burn two precursors' ligands, the mean absolute error was 5.53 eV (8.9% of the mean size) in rev-vdW-DF2, 4.46 (7.1%) in r²SCAN+rVV10, 5.67 (9.1%) in optB88-vdW and 4.88 (7.8%) in RPBE. So rev-vdW-DF2 missed our pass mark (the same).", "Against 15 barriers of small molecules on Ru, Rh, Ir and NiAl, derived from measurements (three are those of functionals that match molecular beams, one of them RPBE), the mean absolute error was 0.41 eV (46% of the mean size) in rev-vdW-DF2, 0.50 (55%) in r²SCAN+rVV10, 0.35 (39%) in optB88-vdW and 0.16 (18%) in RPBE. On average rev-vdW-DF2 put the 7 from the gas 0.56 eV (77%) too low, the 5 splittings on the surface 0.29 eV (31%) too low and the 3 recombinations 0.28 eV (22%) too high. In rev-vdW-DF2, 29 differences between them of over 0.2 eV (0.87 on average) were 58% off, and 86% had the right sign. So rev-vdW-DF2 missed our pass mark (0.2 eV and 25%, with differences under 50% off and 85% right in sign). RPBE met it. Trends between faces are barely tested. No measured case had a halogen, a precursor or a large ligand, or was on Mo or a silicide.", "Against 9 binding energies of H, O and small molecules on Ru, Rh and Ir, derived from measurements, the mean absolute error was 0.33 eV (29% of the mean size) in rev-vdW-DF2, 0.49 (43%) in r²SCAN+rVV10, 0.33 (29%) in optB88-vdW and 0.29 (25%) in RPBE. In rev-vdW-DF2, all of them were too strong. RPBE's error is mostly that of NH₃ and two alkanes, which it binds too weakly or not at all. In rev-vdW-DF2, 7 differences between them of over 0.2 eV (0.61 on average) were 25% off, and 100% had the right sign. So rev-vdW-DF2 missed our pass mark (0.2 eV and 25%, with differences under 50% off and 85% right in sign). Trends between faces are barely tested. No measured case had a halogen, a precursor or a large ligand, or was on Mo or a compound."], "this_network": {"fragments": 78, "steps": {"with a saddle": 135, "with no saddle on their lowest proposed path": 1, "with an estimated top": 2, "dropped, since a fragment of theirs falls apart by itself": 1, "left out for want of a value": 1}, "layers": 18, "left_out": ["CH2* + O* → CH* + OH*"]}, "how_steps_are_given": "Each functional's list is the reaction energy and the barrier (electronic, in eV), and log10 of the rate constant per second at 200, 300 and 400 °C. All are for the bare face, and count from reactants that lie apart, so crowding changes them. A rate is the constant times each reactant's coverage, and a landing's is for one site at its dose's pressure. The bonds and the prefactor are rev-vdW-DF2's, and the prefactor goes with the electronic barrier at 300 °C. The lists of fastest steps rank only scissions, chosen transfers and desorption, and not additions or most other reverse steps, which may be faster.", "cycle": {"simulation": "rev-vdW-DF2's at 300 °C", "outcome": "self-limited growth", "its last cycle's balance for each Rh atom, to two figures, without traces but with side reactions, which an endless supply of gas can make huge": "Rh(hfac)(CO)2(g) + 6.2 N2O(g) → Rh(s) + 2.5 CF2O(g) + 3.2 CO2(g) + 1.3 CO(g) + 6.2 N2(g) + 0.057 NO(g) + 0.99 HF(g)", "route": "One closed route along that cycle's net flows, for one unit of Rh. Others run beside it, so its net reaction needn't be the balance.", "net": {"reaction": "Rh(hfac)(CO)2(g) + 7/2 N2O(g) → Rh(s) + 5/2 CF2O(g) + 1/2 CO2(g) + 4 CO(g) + 7/2 N2(g) + HF(g)", "electronic energy, and free energy at 200, 300 and 400 °C with each gas at 1 bar, in eV": {"rev-vdW-DF2": [-4.65, -10.45, -11.55, -12.64], "r²SCAN+rVV10": [-4.61, -10.41, -11.5, -12.6], "optB88-vdW": [-5.03, -10.83, -11.92, -13.02], "RPBE": [-5.82, -11.62, -12.71, -13.81]}, "agreement": "The functionals agree on the sign at 300 °C, where they differ by up to 1.21 eV, or 10% of its mean size.", "by_other_methods": {"about": "Enthalpy at 298 K, partly from measurement. The gases and the solid's free atoms are in each method, in Gaussians, with rev-vdW-DF2's vibrations. The atoms condense by their elements' measured enthalpies of sublimation (CRC Handbook, 2000), and a compound forms from its elements in rev-vdW-DF2. It has no spin–orbit coupling, whose lowering of a heavy atom would put deposition further downhill. No rate or simulation uses it. Against the tabulated enthalpies of 12 reductions of gaseous halides and oxides by H₂, the mean absolute error was 0.46 eV (20% of the mean size) in ωB97M-V, 0.55 (23%) in ωB97M(2) and 0.35 (15%) in CCSD(T). So ωB97M-V missed our pass mark (0.5 eV and 15%). On the 26 reactions by which the slabs' methods were checked, the mean absolute error was 0.72 eV (21% of the mean size) in ωB97M-V, 0.85 (25%) in ωB97M(2) and 0.32 (9.4%) in CCSD(T). On the 3 that burn ligands, the mean absolute error was 1.68 eV (2.7% of the mean size) in ωB97M-V, 1.68 (2.7%) in ωB97M(2) and 0.32 (2.1%) in CCSD(T) (on the 1 that gave a value). No scored case had Rh or Ir.", "enthalpy_at_25_°C_eV": {"CCSD(T)": -8.97, "ωB97M-V": -9.17, "ωB97M(2)": -8.55}}}, "doses": [{"dose": "Rh(hfac)(CO)2", "sum": "Rh(hfac)(CO)2(g) + 2 O* → Rh(s) + 2 CF2O(g) + 4 CO(g) + HF(g) + CF*", "steps": [{"step": "Rh(hfac)(CO)2(g) → Rh(hfac)(CO)2*", "rev-vdW-DF2": [-3.38, 0.0, 3.6, 3.6, 3.5], "r²SCAN+rVV10": [-4.25, 0.0, 3.6, 3.6, 3.5], "optB88-vdW": [-3.41, 0.0, 3.6, 3.6, 3.5], "RPBE": [-0.41, 0.0, 1.5, 0.8, 0.3]}, {"step": "Rh(hfac)(CO)2* → Rh(hfac)(CO)* + CO*", "rev-vdW-DF2": [0.09, 0.4, 9.3, 10.0, 10.6], "r²SCAN+rVV10": [0.2, 0.44, 8.9, 9.7, 10.3], "optB88-vdW": [0.09, 0.38, 9.5, 10.2, 10.7], "RPBE": [-0.15, 0.27, 10.7, 11.2, 11.6], "bonds_at_the_saddle": "Rh–C 2.93 Å", "log10_prefactor": 13.5}, {"step": "Rh(hfac)(CO)* → Rh(CO)* + hfac*", "rev-vdW-DF2": [0.21, 5.8, 7.0, 7.9], "r²SCAN+rVV10": [0.14, 0.6, 6.5, 7.6, 8.3], "optB88-vdW": [0.28, 0.72, 5.1, 6.4, 7.4], "RPBE": [0.25, 0.81, 4.2, 5.7, 6.7], "bonds_at_the_saddle": "Rh–O 2.77 Å", "log10_prefactor": 12.8}, {"step": "hfac* → CHC(CF3)O* + CF3CO*", "rev-vdW-DF2": [-0.02, 0.72, 6.4, 7.7, 8.6], "r²SCAN+rVV10": [-0.02, 0.78, 5.7, 7.1, 8.1], "optB88-vdW": [0.06, 0.77, 5.8, 7.2, 8.2], "RPBE": [-0.26, 0.6, 7.7, 8.8, 9.5], "bonds_at_the_saddle": "C–C 1.93 Å", "log10_prefactor": 14.0}, {"step": "CHC(CF3)O* → CC(CF3)O* + H*", "rev-vdW-DF2": [-0.05, 0.52, 8.6, 9.4, 10.0], "r²SCAN+rVV10": [-0.11, 0.52, 8.7, 9.5, 10.0], "optB88-vdW": [0.02, 0.59, 7.9, 8.8, 9.5], "RPBE": [-0.01, 0.57, 8.1, 9.0, 9.6], "bonds_at_the_saddle": "C–H 1.61 Å", "log10_prefactor": 14.0}, {"step": "CC(CF3)O* → CF3CO* + C*", "rev-vdW-DF2": [-0.1, 0.69, 6.0, 7.2, 8.1], "r²SCAN+rVV10": [-0.23, 0.67, 6.2, 7.4, 8.2], "optB88-vdW": [-0.08, 0.71, 5.8, 7.0, 7.9], "RPBE": [0.02, 0.7, 5.9, 7.1, 8.0], "bonds_at_the_saddle": "C–C 2.03 Å", "log10_prefactor": 13.3}, {"step": "CF3CO* → CF3* + CO*", "times": "2", "rev-vdW-DF2": [-0.88, 1.38, -0.8, 1.7, 3.5], "r²SCAN+rVV10": [-0.92, 1.41, -1.0, 1.5, 3.3], "optB88-vdW": [-0.89, 1.4, -0.9, 1.6, 3.4], "RPBE": [-0.99, 1.37, -0.7, 1.8, 3.6], "bonds_at_the_saddle": "C–C 2.02 Å", "log10_prefactor": 13.9}, {"step": "CF3* → CF2* + F*", "times": "2", "rev-vdW-DF2": [-0.09, 0.35, 9.2, 9.8, 10.3], "r²SCAN+rVV10": [-0.21, 0.34, 9.3, 9.9, 10.3], "optB88-vdW": [-0.09, 0.34, 9.3, 9.9, 10.4], "RPBE": [0.11, 0.45, 8.1, 8.9, 9.5], "bonds_at_the_saddle": "C–F 1.94 Å", "log10_prefactor": 12.9}, {"step": "Rh(CO)* → Rh* + CO*", "rev-vdW-DF2": [0.14, 0.35, 9.2, 9.9, 10.3], "r²SCAN+rVV10": [0.17, 0.31, 9.6, 10.2, 10.6], "optB88-vdW": [0.18, 0.34, 9.3, 9.9, 10.4], "RPBE": [0.25, 0.42, 8.5, 9.3, 9.8], "bonds_at_the_saddle": "Rh–C 2.54 Å", "log10_prefactor": 12.9}, {"step": "CF2* + O* → CF2O*", "times": "2", "rev-vdW-DF2": [0.09, 1.05, 1.8, 3.7, 5.1], "r²SCAN+rVV10": [0.09, 1.13, 0.9, 3.0, 4.5], "optB88-vdW": [0.08, 1.03, 1.9, 3.9, 5.2], "RPBE": [0.06, 1.01, 2.1, 4.0, 5.4], "bonds_at_the_saddle": "O–C 2.05 Å", "log10_prefactor": 13.0}, {"step": "CF2O* → CF2O(g)", "times": "2", "rev-vdW-DF2": [0.57, 0.57, 11.4, 12.4, 13.0], "r²SCAN+rVV10": [0.88, 0.88, 8.2, 9.7, 10.7], "optB88-vdW": [0.61, 0.61, 11.0, 12.1, 12.8], "RPBE": [-0.31, 0.0, 13.0, 13.1, 13.1], "log10_prefactor": 17.4}, {"step": "CO* → CO(g)", "times": "4", "rev-vdW-DF2": [2.1, 2.1, -5.7, -1.9, 0.7], "r²SCAN+rVV10": [2.3, 2.3, -7.8, -3.7, -0.8], "optB88-vdW": [2.0, 2.0, -4.6, -1.0, 1.5], "RPBE": [1.58, 1.58, -0.2, 2.7, 4.6], "log10_prefactor": 16.6}, {"step": "C* + F* → CF*", "rev-vdW-DF2": [-0.44, 1.05, 1.6, 3.5, 4.9], "r²SCAN+rVV10": [-0.21, 1.28, -0.8, 1.5, 3.2], "optB88-vdW": [-0.41, 1.06, 1.5, 3.4, 4.8], "RPBE": [-0.61, 0.95, 2.6, 4.4, 5.6], "bonds_at_the_saddle": "C–F 1.92 Å", "log10_prefactor": 12.8}, {"step": "F* + H* → HF*", "rev-vdW-DF2": [0.21, 0.78, 6.0, 7.4, 8.3], "r²SCAN+rVV10": [0.47, 0.97, 3.9, 5.6, 6.9], "optB88-vdW": [0.2, 0.79, 5.9, 7.3, 8.3], "RPBE": [-0.13, 0.68, 7.0, 8.2, 9.0], "bonds_at_the_saddle": "F–H 1.39 Å", "log10_prefactor": 14.2}, {"step": "HF* → HF(g)", "rev-vdW-DF2": [0.19, 0.19, 11.6, 11.8, 12.0], "r²SCAN+rVV10": [0.25, 0.25, 11.0, 11.3, 11.5], "optB88-vdW": [0.21, 0.21, 11.4, 11.6, 11.8], "RPBE": [0.05, 0.05, 13.0, 13.0, 13.0], "log10_prefactor": 13.5}, {"step": "Rh* → Rh(s)", "reaction_energy_eV": {"rev-vdW-DF2": -1.55, "r²SCAN+rVV10": -1.62, "optB88-vdW": -1.47, "RPBE": -1.36}}]}, {"dose": "N2O", "sum": "7/2 N2O(g) + CF* → 1/2 CF2O(g) + 1/2 CO2(g) + 7/2 N2(g) + 2 O*", "steps": [{"step": "N2O(g) → N2O*", "times": "7/2", "rev-vdW-DF2": [-0.6, 0.0, 5.1, 5.0, 5.0], "r²SCAN+rVV10": [-0.79, 0.0, 5.1, 5.0, 5.0], "optB88-vdW": [-0.57, 0.0, 5.1, 5.0, 5.0], "RPBE": [0.22, 0.22, -0.8, -0.3, 0.1]}, {"step": "N2O* → N2* + O*", "times": "7/2", "rev-vdW-DF2": [-2.52, 0.21, 11.7, 12.1, 12.3], "r²SCAN+rVV10": [-2.7, 0.24, 11.3, 11.8, 12.1], "optB88-vdW": [-2.65, 0.1, 12.8, 13.0, 13.1], "RPBE": [-2.58, 0.17, 12.1, 12.4, 12.6], "bonds_at_the_saddle": "N–O 1.54 Å", "log10_prefactor": 13.9}, {"step": "CF* + O* → CFO*", "times": "1/2", "rev-vdW-DF2": [0.27, 1.79, -5.7, -2.4, 0.0], "r²SCAN+rVV10": [0.32, 1.88, -6.7, -3.2, -0.7], "optB88-vdW": [0.21, 1.78, -5.6, -2.3, 0.0], "RPBE": [0.08, 1.78, -5.6, -2.3, 0.1], "bonds_at_the_saddle": "O–C 1.86 Å", "log10_prefactor": 13.4}, {"step": "CFO* → CO* + F*", "times": "1/2", "rev-vdW-DF2": [-0.79, 0.27, 10.4, 10.9, 11.3], "r²SCAN+rVV10": [-0.91, 0.33, 9.8, 10.4, 10.9], "optB88-vdW": [-0.8, 0.23, 10.9, 11.3, 11.6], "RPBE": [-0.71, 0.14, 11.9, 12.1, 12.3], "bonds_at_the_saddle": "C–F 1.44 Å", "log10_prefactor": 13.3}, {"step": "CF* + F* → CF2*", "times": "1/2", "rev-vdW-DF2": [0.68, 1.06, 1.3, 3.3, 4.7], "r²SCAN+rVV10": [0.83, 1.22, -0.3, 2.0, 3.5], "optB88-vdW": [0.67, 1.03, 1.6, 3.6, 4.9], "RPBE": [0.57, 1.0, 2.0, 3.9, 5.2], "bonds_at_the_saddle": "F–C 1.85 Å", "log10_prefactor": 12.7}, {"step": "CF2* + O* → CF2O*", "times": "1/2", "values": "as above"}, {"step": "CF2O* → CF2O(g)", "times": "1/2", "values": "as above"}, {"step": "CO* + O* → CO2*", "times": "1/2", "rev-vdW-DF2": [0.95, 1.43, -2.1, 0.6, 2.5], "r²SCAN+rVV10": [1.12, 1.54, -3.2, -0.3, 1.7], "optB88-vdW": [0.86, 1.39, -1.6, 1.0, 2.9], "RPBE": [0.38, 1.36, -1.2, 1.3, 3.1], "bonds_at_the_saddle": "O–C 1.78 Å", "log10_prefactor": 13.2}, {"step": "CO2* → CO2(g)", "times": "1/2", "rev-vdW-DF2": [0.17, 0.17, 12.3, 12.4, 12.5], "r²SCAN+rVV10": [0.27, 0.27, 11.3, 11.6, 11.8], "optB88-vdW": [0.23, 0.23, 11.7, 11.9, 12.1], "RPBE": [-0.11, 0.0, 13.0, 13.1, 13.1], "log10_prefactor": 14.0}, {"step": "N2* → N2(g)", "times": "7/2", "rev-vdW-DF2": [0.64, 0.64, 9.1, 10.1, 10.8], "r²SCAN+rVV10": [0.76, 0.76, 7.8, 9.0, 9.9], "optB88-vdW": [0.63, 0.63, 9.2, 10.2, 10.9], "RPBE": [0.21, 0.21, 13.0, 13.1, 13.1], "log10_prefactor": 15.7}]}]}, "competing_reactions": {"fastest_steps_of_each_reactant_and_ligand": {"Rh(hfac)(CO)2*": [{"step": "Rh(hfac)(CO)2* → Rh(hfac)(CO)* + CO*", "values": "as above"}, {"step": "Rh(hfac)(CO)2* → Rh(CO)2* + hfac*", "rev-vdW-DF2": [0.13, 0.87, 3.9, 5.5, 6.6], "r²SCAN+rVV10": [0.09, 0.89, 3.7, 5.3, 6.4], "optB88-vdW": [0.23, 0.9, 3.6, 5.2, 6.4], "RPBE": [0.11, 0.88, 3.8, 5.4, 6.5], "bonds_at_the_saddle": "Rh–O 2.37 Å", "log10_prefactor": 13.1}, {"step": "Rh(hfac)(CO)2* → Rh(CF3C(O)CC(CF3)O)(CO)2* + H*", "rev-vdW-DF2": [0.29, 1.36, 0.4, 2.7, 4.3], "r²SCAN+rVV10": [0.29, 1.48, -0.8, 1.7, 3.5], "optB88-vdW": [0.41, 1.49, -0.9, 1.6, 3.4], "RPBE": [0.26, 1.28, 1.3, 3.4, 5.0], "bonds_at_the_saddle": "C–H 1.58 Å", "log10_prefactor": 14.7}, {"step": "Rh(hfac)(CO)2* → Rh(hfac)(CO)2(g)", "rev-vdW-DF2": [3.38, 3.38, -16.6, -10.3, -5.9], "r²SCAN+rVV10": [4.25, 4.25, -25.9, -17.9, -12.4], "optB88-vdW": [3.41, 3.41, -16.9, -10.5, -6.1], "RPBE": [0.41, 0.41, 13.0, 13.1, 13.1], "log10_prefactor": 19.5}], "N2O*": [{"step": "N2O* → N2* + O*", "values": "as above"}, {"step": "N2O* → N2O(g)", "rev-vdW-DF2": [0.6, 0.6, 10.1, 11.2, 11.9], "r²SCAN+rVV10": [0.79, 0.79, 8.1, 9.5, 10.5], "optB88-vdW": [0.57, 0.57, 10.4, 11.4, 12.1], "RPBE": [-0.22, 0.0, 13.0, 13.1, 13.1], "log10_prefactor": 16.5}, {"step": "N2O* → NO* + N*", "rev-vdW-DF2": [-1.91, 0.2, 10.8, 11.1, 11.3], "r²SCAN+rVV10": [-2.05, 0.16, 11.2, 11.4, 11.6], "optB88-vdW": [-1.86, 0.19, 10.8, 11.1, 11.3], "RPBE": [-1.74, 0.37, 8.9, 9.6, 10.0], "bonds_at_the_saddle": "N–N 1.62 Å", "log10_prefactor": 12.8}], "CO*": [{"step": "CO* → CO(g)", "values": "as above"}, {"step": "CO* → C* + O*", "rev-vdW-DF2": [0.96, 2.8, -16.9, -11.8, -8.2], "r²SCAN+rVV10": [0.79, 2.83, -17.2, -12.1, -8.4], "optB88-vdW": [1.0, 2.84, -17.4, -12.2, -8.5], "RPBE": [1.24, 3.04, -19.5, -13.9, -10.0], "bonds_at_the_saddle": "C–O 1.86 Å", "log10_prefactor": 12.8}], "hfac*": [{"step": "hfac* → CHC(CF3)O* + CF3CO*", "values": "as above"}, {"step": "hfac* → CF3C(O)CC(CF3)O* + H*", "rev-vdW-DF2": [0.19, 0.84, 6.0, 7.4, 8.3], "r²SCAN+rVV10": [0.27, 0.91, 5.3, 6.8, 7.8], "optB88-vdW": [0.23, 0.94, 5.0, 6.5, 7.6], "RPBE": [-0.14, 0.83, 6.2, 7.5, 8.4], "bonds_at_the_saddle": "C–H 1.66 Å", "log10_prefactor": 14.8}, {"step": "hfac* + O* → CF3C(O)CC(CF3)O* + OH*", "rev-vdW-DF2": [0.48, 1.44, -0.4, 2.1, 3.8], "r²SCAN+rVV10": [0.55, 1.65, -2.6, 0.3, 2.3], "optB88-vdW": [0.48, 1.42, -0.2, 2.2, 4.0], "RPBE": [0.15, 1.03, 3.9, 5.7, 6.9], "bonds_at_the_saddle": "C–H 1.38 Å, H–O 1.26 Å", "log10_prefactor": 14.7}]}, "the_precursor_alone": {"about": "One dose and purge of the precursor on the clean face at 400 °C, in rev-vdW-DF2's simulation.", "gases_given_off_less_taken_up_per_nm2": {"CO(g)": 10, "Rh(hfac)(CO)2(g)": -3.1, "CF3CHO(g)": 2.0, "HF(g)": 0.38, "H2(g)": 0.37}, "left_on_each_nm2": {"CF*": 5.8, "F*": 2.0, "CF3*": 1.5}, "one_of_its_routes": "Rh(hfac)(CO)2(g) → Rh(s) + CF3CHO(g) + 1/2 CF3* + 3 CO(g) + 3/2 CF*", "steps": [{"step": "Rh(hfac)(CO)2(g) → Rh(hfac)(CO)2*", "values": "as above"}, {"step": "Rh(hfac)(CO)2* → Rh(hfac)(CO)* + CO*", "values": "as above"}, {"step": "Rh(hfac)(CO)* → Rh(CO)* + hfac*", "values": "as above"}, {"step": "hfac* → CF3C(O)CC(CF3)O* + H*", "values": "as above"}, {"step": "CF3C(O)CC(CF3)O* → CC(CF3)O* + CF3CO*", "rev-vdW-DF2": [-0.26, 0.64, 6.4, 7.5, 8.3], "r²SCAN+rVV10": [-0.39, 0.61, 6.8, 7.8, 8.5], "optB88-vdW": [-0.15, 0.74, 5.4, 6.7, 7.6], "RPBE": [-0.13, 0.85, 4.2, 5.6, 6.7], "bonds_at_the_saddle": "C–C 1.95 Å", "log10_prefactor": 13.1}, {"step": "CC(CF3)O* → CF3CO* + C*", "values": "as above"}, {"step": "CF3CO* + H* → CF3CHO*", "rev-vdW-DF2": [0.45, 0.7, 4.9, 6.3, 7.2], "r²SCAN+rVV10": [0.49, 0.74, 4.5, 5.9, 6.9], "optB88-vdW": [0.36, 0.69, 5.0, 6.3, 7.3], "RPBE": [0.43, 0.67, 5.2, 6.5, 7.4], "bonds_at_the_saddle": "C–H 1.38 Å", "log10_prefactor": 12.4}, {"step": "CF3CHO* → CF3CHO(g)", "rev-vdW-DF2": [1.24, 1.24, 5.6, 7.7, 9.2], "r²SCAN+rVV10": [1.63, 1.63, 1.5, 4.4, 6.4], "optB88-vdW": [1.29, 1.29, 5.1, 7.4, 8.9], "RPBE": [0.15, 0.15, 13.0, 13.1, 13.1], "log10_prefactor": 18.7}, {"step": "CF3CO* → CF3* + CO*", "values": "as above"}, {"step": "CF3* → CF2* + F*", "times": "1/2", "values": "as above"}, {"step": "Rh(CO)* → Rh* + CO*", "values": "as above"}, {"step": "CF2* → CF* + F*", "times": "1/2", "rev-vdW-DF2": [-0.68, 0.38, 9.0, 9.7, 10.2], "r²SCAN+rVV10": [-0.83, 0.38, 9.0, 9.7, 10.2], "optB88-vdW": [-0.67, 0.36, 9.2, 9.8, 10.3], "RPBE": [-0.57, 0.43, 8.5, 9.2, 9.8], "bonds_at_the_saddle": "F–C 1.85 Å", "log10_prefactor": 13.0}, {"step": "CO* → CO(g)", "times": "3", "values": "as above"}, {"step": "C* + F* → CF*", "values": "as above"}, {"step": "Rh* → Rh(s)", "values": "as above"}]}, "by_thermodynamics": {"about": "Each reactant's most favourable overall reaction by itself or with the film, whatever its rate, among the calculated solids and this network's gases, by rev-vdW-DF2's free energy at 300 °C.", "Rh(hfac)(CO)2": {"reaction": "Rh(hfac)(CO)2(g) → Rh(s) + 15/4 C(s) + 5/4 CF4(g) + 2 CO2(g) + HF(g)", "electronic energy, and free energy at 200, 300 and 400 °C with each gas at 1 bar, in eV": {"rev-vdW-DF2": [-3.29, -5.35, -5.74, -6.13], "r²SCAN+rVV10": [-3.26, -5.31, -5.71, -6.1], "optB88-vdW": [-3.15, -5.2, -5.6, -5.99], "RPBE": [-2.98, -5.03, -5.43, -5.82]}, "agreement": "The functionals agree on the sign at 300 °C, where they differ by up to 0.31 eV, or 6% of its mean size."}, "N2O": {"reaction": "1/2 Rh(s) + N2O(g) → 1/2 RhO2(s) + N2(g)", "electronic energy, and free energy at 200, 300 and 400 °C with each gas at 1 bar, in eV": {"rev-vdW-DF2": [-1.69, -1.63, -1.61, -1.59], "r²SCAN+rVV10": [-1.93, -1.86, -1.84, -1.83], "optB88-vdW": [-1.89, -1.82, -1.8, -1.79], "RPBE": [-1.31, -1.25, -1.23, -1.21]}, "agreement": "The functionals agree on the sign at 300 °C, where they differ by up to 0.61 eV, or 38% of its mean size."}}, "decomposition_in_the_gas": {"method": "Single points in Gaussian bases in our DFT code, on PBE0-D3(BJ) structures, for the single steps that a search with the learned potential OrbMol-v2 found likeliest. Saddles have transition-state theory's rates, and bonds that break without one a ceiling, from rejoining at every collision. The rates are for 10 Pa of the vapour in 100 Pa of N2, and are forward ones alone, so less is lost where the products rejoin. Surfaces, chains and routes of several steps aren't counted, and can be far faster. Against 5 measured rates of silanes' and aluminium alkyls' eliminations at high pressure, the rates were off by a mean factor of 18.1 in ωB97M-V, 19.8 in PBE0-D3(BJ) and 86.0 in r²SCAN-D4. As free-energy barriers, in ωB97M-V, 8 differences between them of over 0.2 eV (0.68 on average) were 29% off, and 100% had the right sign. So ωB97M-V missed our pass mark (tenfold, with differences under 50% off and 85% right in sign). No transition metal's rate was checked, nor the slowing at low pressure. These rates aren't in the simulation.", "Rh(hfac)(CO)2": {"fastest_at_400_°C": "Rh(hfac)(CO)2 → Rh(hfac)(CO) + CO", "log10 of a ceiling on the calculated channels' forward rate per second at 200, 300 and 400 °C": {"ωB97M-V": [-3.6, 0.2, 2.9], "PBE0-D3(BJ)": [-6.6, -2.2, 0.8], "r²SCAN-D4": [-8.3, -3.6, -0.4], "ωB97M(2)": [-6.4, -2.1, 1.0], "CCSD(T)": [-5.9, -1.6, 1.3]}}, "N2O": {"fastest_at_400_°C": "N2O → N2 + O", "doubts": ["Some of these results are doubtful; see the notes after them."], "log10 of a ceiling on the calculated channels' forward rate per second at 200, 300 and 400 °C": {"ωB97M-V": [-8.2, -5.2, -3.2], "PBE0-D3(BJ)": [-12.3, -8.5, -5.9], "r²SCAN-D4": [-14.2, -10.2, -7.3], "ωB97M(2)": [-8.5, -5.5, -3.4], "CCSD(T)": [-7.4, -4.6, -2.6]}, "notes_on_the_results": {"doubts": ["The fastest channel, N2O → N2 + O, needs a change of spin, so its real rate may be lower by many powers of ten."]}}}}, "simulated_growth": {"about": "Simulated every 25 °C. Growth is the metal's atoms a nm² in the last cycle, and counts from 0.15. It's unlimited, as in chemical vapour deposition, if it's over 30 or if a dose of the precursor by itself still deposits over a quarter as much after 200 to 1,900 s of it, on the shared steps, which lack any traps or routes that this cycle's add. That deposit may then still be changing, by tenfold or more. What one reactant deposits otherwise is named at about that share, and etching is a net loss of the metal. Such rates assume an endless supply of gas. Self-limited growth needn't be saturated, since the cycle may clear the residues that stop a reactant by itself. A window is where growth is self-limited, the metal's share of the deposit is within 9 at.% of the film's, the precursor doesn't go on depositing with its residues, and no foreign solid is named. One is named only if it's favoured at the end of every dose (in unlimited growth, of the precursor's), among the elements and the incomplete set of compounds, nearly all binary, that were calculated. The face also has to hold over one atom a nm² of each of its foreign elements, even if only in whole ligands, so a solid may be favoured within a window too. Of several, the one that gains most for each of its atoms is named, though another may be more stable. All four functionals put every checked deposition from a halide, a carbonyl or RuO4 too far uphill, by about half of its enthalpy's mean size, so a lack of growth, or etching, may be false even where they agree.", "doubt": "The precursor's carbon has no sink in the model's main runs, so any that stays shuts the face, and limits the growth by assumption. A lack of deposition by the precursor alone, or a window's upper end, is therefore no sign that it's stable. In the other limit, if its carbon can also become graphite with no barrier, which may be too easy, the precursor alone still stops up to 650 °C in rev-vdW-DF2. Other residues, or fragments that don't reach bare C, can still shut the face, so that is no sign of stability either. Whether rev-vdW-DF2 has a window rests on which adsorbates are assumed to crowd each other.", "rev-vdW-DF2": {"outcomes": {"50 to 175 °C": "no growth of Rh, with solid C favoured", "200 to 650 °C": "self-limited growth"}, "°C": [100, 150, 200, 250, 300, 350, 400], "Rh in a cycle": [0, 0, 0.25, 1.5, 2.9, 4.5, 4.7], "Rh from the precursor alone, with no sink for its carbon": [0, 0, 0, 0, 0, 0, 0], "Rh from the precursor alone, if its residues can form solids, and its carbon graphite, with no barrier": [0, 0, 0, 0, 0, 0, 0], "still_changing_in_the_last_cycle": "225 to 275 °C", "C left in broken ligands by its first dose": [6.3, 7.3, 10, 12, 7.9, 7.4, 7.3], "at_175_°C_where_the_cycles_give_no_growth": {"left_on_each_nm2": {"O*": 7.5, "CC(CF3)O*": 3.4, "CF3CO*": 0.39, "N*": 0.32}, "most_limiting_step": "CF3CO* → CF3* + CO*, in the dose and purge of N2O. Its barrier on the bare face is 1.38 eV. Made ten times faster both ways, it raises the growth a few cycles later from 0.0016 to 0.0081, the most of 1 tried that pile up no residue. Over the last 20 of 200 more cycles the mean growth is 0.1 with that haste, and 0.0011 without."}}, "r²SCAN+rVV10": {"outcomes": {"50 to 200 °C": "no growth of Rh, with solid C favoured", "225 to 650 °C": "self-limited growth"}, "°C": [100, 150, 200, 250, 300, 350, 400], "Rh in a cycle": [0, 0, 0, 0.84, 2.1, 4.0, 4.6], "Rh from the precursor alone, with no sink for its carbon": [0.015, 0.0063, 0, 0, 0, 0, 0], "Rh from the precursor alone, if its residues can form solids, and its carbon graphite, with no barrier": [0.026, 0.0074, 0, 0, 0, 0, 0], "still_changing_in_the_last_cycle": "50 and 250 °C", "C left in broken ligands by its first dose": [6.9, 7.1, 8.1, 12, 12, 7.8, 7.6], "at_200_°C_where_the_cycles_give_no_growth": {"left_on_each_nm2": {"O*": 7.8, "CC(CF3)O*": 3.4, "N*": 1.1, "CF3C(O)O*": 0.43}, "most_limiting_step": "CF3CO* → CF3* + CO*, in the dose and purge of N2O. Its barrier on the bare face is 1.41 eV. Made ten times faster both ways, it raises the growth a few cycles later from 0.0023 to 0.02, the most of 1 tried that pile up no residue. Over the last 20 of 200 more cycles the mean growth is 0.12 with that haste, and 0.0016 without."}}, "optB88-vdW": {"outcomes": {"50 to 175 °C": "no growth of Rh, with solid C favoured", "200 to 225 °C": "self-limited growth", "250 to 275 °C": "no growth of Rh, with solid RhO2 favoured", "300 to 650 °C": "self-limited growth"}, "°C": [100, 150, 200, 250, 300, 350, 400], "Rh in a cycle": [0, 0, 0.34, 0, 1.9, 4.7, 5.0], "Rh from the precursor alone, with no sink for its carbon": [0, 0, 0, 0, 0, 0, 0], "Rh from the precursor alone, if its residues can form solids, and its carbon graphite, with no barrier": [0.0059, 0, 0, 0, 0, 0, 0], "still_changing_in_the_last_cycle": "200 to 300 °C", "earlier_cycles_that_did_grow_where_the_last_doesn't,_if_ten_or_more": {"250 °C": 88, "275 °C": 78}, "C left in broken ligands by its first dose": [6.5, 8.0, 11, 11, 7.4, 7.2, 7.1], "at_175_°C_where_the_cycles_give_no_growth": {"left_on_each_nm2": {"O*": 8.6, "CC(CF3)O*": 3.1, "CF3CO*": 0.61, "CF3C(O)O*": 0.38}, "most_limiting_step": "CF3CO* → CF3* + CO*, in the dose and purge of N2O. Its barrier on the bare face is 1.40 eV. Made ten times faster both ways, it raises the growth a few cycles later from 0.0017 to 0.021, the most of 2 tried that pile up no residue. Over the last 20 of 200 more cycles the mean growth is 0.19 with that haste, and 0.0011 without."}}, "RPBE": {"outcomes": {"50 to 125 °C": "no growth of Rh, with solid C favoured", "150 to 650 °C": "no growth of Rh"}, "°C": [100, 150, 200, 250, 300, 350, 400], "Rh in a cycle": [0, 0, 0, 0, 0, 0, 0], "Rh from the precursor alone, with no sink for its carbon": [0, 0, 0, 0, 0, 0, 0], "Rh from the precursor alone, if its residues can form solids, and its carbon graphite, with no barrier": [0, 0, 0, 0, 0, 0, 0], "still_changing_in_the_last_cycle": "250 °C", "C left in broken ligands by its first dose": [0.51, 0.56, 0.65, 1.6, 1.7, 1.5, 1.4], "at_400_°C_where_the_cycles_give_no_growth": {"left_on_each_nm2": {"O*": 6.7, "F*": 4.2}, "most_limiting_step": "Rh(hfac)(CO)2* → Rh(hfac)(CO)* + CO*, in the dose and purge of Rh(hfac)(CO)2. Its barrier on the bare face is 0.27 eV. Made ten times faster both ways, it raises the growth a few cycles later from 0.002 to 0.016, the most of 20 tried that pile up no residue. Over the last 20 of 200 more cycles the mean growth is 0.014 with that haste, and 0.0019 without."}}, "rev-vdW-DF2, if every adsorbate crowds every other": {"50 to 225 °C": "no growth of Rh, with solid C favoured", "250 °C": "self-limited growth, with solid C favoured", "275 to 400 °C": "no growth of Rh, with solid RhO2 favoured", "425 °C": "no growth of Rh", "450 to 650 °C": "self-limited growth"}}, "one_simulated_cycle": {"about": "Cycle 100 of rev-vdW-DF2's simulation at 300 °C, on each nm². Only the largest amounts are given.", "doses": [{"dose": "Rh(hfac)(CO)2", "gases_given_off_less_taken_up": {"CF2O(g)": 4.9, "CO2(g)": 4.3, "CO(g)": 3.8, "Rh(hfac)(CO)2(g)": -2.9, "HF(g)": 2.9, "CF3CHO(g)": 0.035}, "left_after_its_purge": {"CF*": 7.5, "O*": 1.8, "F*": 1.1, "N*": 0.67, "CF3C(O)O*": 0.61}}, {"dose": "N2O", "gases_given_off_less_taken_up": {"N2O(g)": -18, "N2(g)": 18, "CO2(g)": 5.1, "CF2O(g)": 2.4, "NO(g)": 0.17}, "left_after_its_purge": {"O*": 7.4, "F*": 3.8, "N*": 0.67, "CF3C(O)O*": 0.59}}]}, "simulated_window_up_to_400_°C": {"rev-vdW-DF2": "200 to 400 °C", "r²SCAN+rVV10": "225 to 400 °C", "optB88-vdW": "200 to 225 and 300 to 400 °C", "RPBE": "none", "agreement": "The functionals disagree on whether there is one.", "rev-vdW-DF2, if every adsorbate crowds every other": "none", "rev-vdW-DF2, if the steps whose tops weren't found have no barrier": "200 to 400 °C", "what the precursor's own deposition leaves of each window if its carbon can also become graphite with no barrier": {"rev-vdW-DF2": "200 to 400 °C", "r²SCAN+rVV10": "225 to 400 °C", "optB88-vdW": "200 to 225 and 300 to 400 °C"}, "caveat": "Within rev-vdW-DF2's window, a long dose of the precursor by itself favours solid RhF3. It might go on decomposing on that solid, which the model can't show, so a real window may end far lower.", "solids_within_a_cycle": "At 300 °C rev-vdW-DF2 favours solid C after Rh(hfac)(CO)2, by 0.35 eV an atom; and RhO2 after N2O, by 0.03 eV an atom. The model keeps such atoms on top, for another dose to remove, so a real film may be less pure, or that solid."}}